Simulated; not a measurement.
{"formula": "CsInGa2Cl8", "space_group": "P-3", "property": "spin–orbit splittings at the band edges", "method": {"name": "r²SCAN with spin–orbit coupling", "program": "dft", "known_error": "In our tests on 11 semiconductors with no atom heavier than tellurium, r²SCAN's split-off energies were typically 5% under the measured ones (in Carrier and Wei, arXiv:cond-mat/0403409), while its gaps are usually too narrow, and its spin splittings have had only one test against measurement (Sakano et al., arXiv:1205.3005)."}, "notes": ["The bands, and so the gap, were made self-consistent with spin–orbit coupling, with no atom moved.", "The crystal has an inversion, which with time reversal keeps every level twofold, so no band's spins are split.", "Coordinates of k are in the reciprocal axes of the conventional cell.", "The remaining notes are on the crystal's structure and ground state.", "The gap of a halide in r²SCAN+rVV10 is typically 25 to 35% too narrow, by our tests."], "structure": {"cell": {"a": 6.454, "c": 10.32}, "sites": [["Cs", "1a", 0, 0, 0], ["In", "1b", 0, 0, 0.5], ["Ga", "2d", "1/3", "2/3", 0.2213], ["Cl", "2d", "1/3", "2/3", 0.0099], ["Cl", "6g", 0.0042, 0.3546, 0.2886]], "relaxed_in": "r²SCAN+rVV10", "starting_structure": "a calculated one from the Alexandria database"}, "values": {"r²SCAN_gap_without_the_coupling_eV": 3.88, "r²SCAN_gap_with_the_coupling_eV": 3.87, "valence_top_at": "near k = (0.08, 0.12, 0.5)", "conduction_bottom_at": "A", "valence_spin_splitting_meV": 0, "valence_spin_splitting_coefficient_α_eV_Å": 0, "conduction_spin_splitting_meV": 0, "conduction_spin_splitting_coefficient_α_eV_Å": 0}, "ground_state": {"method": "r²SCAN+rVV10", "program": "dft", "energy_above_hull_meV_per_atom": 21, "magnetic_order": "none"}, "notes_on_the_results": {"notes": ["Without the coupling, neither edge is a threefold level that lies clear of the other bands, so no split-off energy is given."]}, "run_times": {"this_property": ["r²SCAN single point, 2 runs (12 atoms): 13 s (150 k-points) and 14 s (24 k-points) on 4 vCPUs (Intel Xeon).", "r²SCAN single point with band energies (12 atoms, 24 k-points, bands at 51 k-points): 5 s on 16 vCPUs (AMD EPYC).", "r²SCAN single point with band energies (12 atoms, 24 k-points, bands at 25 k-points): 25 s on 4 vCPUs (Intel Xeon).", "r²SCAN+SOC single point with band energies (12 atoms, 24 k-points, with a search for the band edges over many further k-points): 31 s on 16 vCPUs (Intel Xeon).", "Together these used 13 vCPU-minutes."]}}